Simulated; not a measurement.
{"formula": "Sr3Ir4Si4", "space_group": "Immm", "property": "optical response and colour of a metal", "method": {"name": "r²SCAN", "program": "dft", "known_error": "In our tests on 21 metals, its reflectance near 633 nm missed the measured one by 4 percentage points in the median, but by 19 to 28 in copper, TiN and AuAl₂, and in an earlier test by 38 in VN."}, "notes": ["The spectrum is that of independent particles, without local fields or spin–orbit coupling. The free electrons' damping isn't calculated, but taken as 0.1 eV. The transitions between bands are smeared by 0.1 eV, and their lifetimes, which would smooth peaks and dips, are left out.", "A reflectance is a flat surface's at normal incidence, and the colour is that of its mirror reflection in daylight. They and ε are means over polarisations. The film is free-standing and has that mean ε, and the sunlight is AM1.5G. The sphere is far smaller than the wavelength, and a value for a range is a mean over photon energy.", "The lowest plasmon is taken as the first energy at which ε₁ rises through zero with an ε₂ under 2, or under 5 if that zero is sharp. The strongest peak of energy loss can lie far higher. Over 8 eV ε₁ often grazes zero, so the plasmon can be many eV wide, and another zero could have counted. Its energy hasn't been tested against measurement."], "values": {"unscreened_plasma_energy_of_free_electrons_eV": 3.27, "least_unscreened_plasma_energy_over_polarisations_eV": 2.02, "polarisation_of_plasmon_and_onset": "along a", "lowest_plasmon_eV": 15.66, "interband_onset_eV": null, "reflectance_percent": {"450 nm": 49, "550 nm": 54, "633 nm": 55, "650 nm": 54}, "permittivity_at_633_nm": {"ε1": -1.4, "ε2": 18}, "interband_ε2": {"0.5 eV": 47, "0.75 eV": 45, "1 eV": 30, "1.25 eV": 26, "1.5 eV": 20, "2 eV": 18, "3 eV": 9.7, "5 eV": 5.3}, "plasmonic_quality_−ε1/ε2_at_633_nm": 0.08, "colour_CIELAB": {"L*": 78, "a*": -1, "b*": 5, "C*": 6}, "sunlight_absorbed_by_an_opaque_piece_percent": 45, "daylight_through_a_10_nm_film_percent": 30, "width_of_hyperbolic_range_eV": 0.0, "absorption_of_a_small_sphere_in_water_um2_per_um3": {"400 to 700 nm": 20, "700 to 1350 nm": 4.8}, "mean_interband_ε2_from_800_to_2500_nm": 33}, "structure": {"cell": {"a": 4.02, "b": 4.41, "c": 24.606}, "sites": [["Sr", "2a", 0, 0, 0], ["Sr", "4j", 0.5, 0, 0.1441], ["Ir", "4i", 0, 0, 0.2492], ["Ir", "4j", 0.5, 0, 0.3992], ["Si", "4i", 0, 0, 0.4506], ["Si", "4j", 0.5, 0, 0.2999]], "relaxed_in": "r²SCAN", "starting_structure": "a calculated one from the Alexandria database"}, "ground_state": {"method": "r²SCAN", "program": "dft", "energy_above_hull_meV_per_atom": 82, "magnetic_order": "none"}, "notes_on_the_results": {"notes": ["The free electrons' plasma energy is 3.27 eV (4.6 along a, 2.0 along b and 2.5 along c). The plasmon is given for light polarised along a, where the crystal conducts best. That polarisation's ε₁ first rises through zero at 1.61 eV, but with an ε₂ of 20 that is too damped to count as a plasmon. The lowest zero that is sharp, or has little loss, is the plasmon at 15.66 eV.", "Up to 8 eV, the mean ε₂ of the transitions between bands has a local peak of 48 at 0.6 eV. For light polarised along a, the ε₂ of the transitions between bands is already over 1 at 0.3 eV, the lowest energy that is looked at, so no onset is given. A clear window, in which it stays under 1 just above the plasmon, is looked for only where the plasmon lies under 5 eV.", "At 633 nm, by axis, ε is 0.27 + 22i along a, 6.7 + 14i along b and −11 + 19i along c. Depending on the polarisation, it reflects 55% along a, 43% along b and 66% along c, a contrast of 23 points.", "The absorption of a small sphere of it in water has no strong, clear peak between 0.5 and 5 eV, but rises to 69 μm² per μm³ by 5 eV. The sphere's plasmon needs ε₁ near −3.5 and a small ε₂.", "From 0.3 eV, the lowest energy that is looked at, to 6.30 eV, ε₁ is negative for one polarisation and positive for another, and that is the widest of several such stretches. But to count as hyperbolic it has to be larger in size than ε₂ in both, and no such range is 0.05 eV wide. Within that stretch it comes nearest at 1.60 eV, where ε is −0.12 + 20i along a, 14 + 13i along b and −16 + 22i along c.", "The remaining notes are on the crystal's structure and ground state.", "Another structure of this formula, one built by analogy with a form of Ca₃Ir₄Si₄, in space group I-43m, lies 69 meV per atom below the crystal."]}, "run_times": {"this_property": ["r²SCAN single point with independent-particle optics (11 atoms, 288 k-points, 158 bands, k·p interpolation between the k-points): 4.2 min on 4 vCPUs (Intel Xeon)."]}}